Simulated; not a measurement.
{"material": "amorphous SiO₂/largely crystalline HfO₂ with an oxide layer of 50% Ge and 50% In", "family": "dipole layers between amorphous silica and largely crystalline hafnia", "design": {"dopant": "In", "codopant": "Ge", "share": 50}, "added_cations_1e14_per_cm2": {"Ge": 3.63, "In": 3.63}, "method": "Learned potentials made this structure. NEP89 quenched the two films, and PET-MAD relaxed them, and then, with every mass set to 25 u, melted the middle of the stack at 5000 K, held it at 3200 K for 4.5 ps, cooled it to 1400 K in 9 ps and then to 100 K, and relaxed it. r²SCAN at 500 eV (PAW, Γ point, dipole correction) then relaxed it for up to 12 steps, towards 0.12 eV/Å. Atoms tagged 0 stayed where the potentials put them, and those tagged 2 moved as one body. The undoped stacks' and crystalline oxides' values were calculated beforehand in the DFT code, with the same PAW files. A threshold shift is the vacuum step of a blank, which is the same stack with a layer of HfO₂, less this stack's.", "check_against_measurements": "This method missed its check: for six elements, differences between mean shifts were 0.32 V off, where 0.25 was allowed and predicting no change gives 0.44. That supports a large change's direction, and not its size. The other quantities are unchecked. No measured shift was compared for Ge. No measured shift was compared for In.", "limits": "There is no silicon channel, gate metal or fixed charge, and the layer was put at the interface by hand. The potentials have no explicit long-range electrostatics. PET-MAD's energies favour large dipoles more than r²SCAN's do, so it probably exaggerates differences between layers. The slab's free faces can set its gap. The melt's height is fixed by an assumed volume for each oxide, which the added thickness mostly repeats.", "note": "This is one small glass. Its step scatters from glass to glass by 0.6 to 1.2 V, depending on the layer, so only the mean of many is a prediction. A state's shares are as the DFT code divides it among the atoms, and another division would give other shares.", "zero_of_the_shifts": "The blank only adds HfO₂ to HfO₂, which should shift nothing, yet its vacuum step lies 0.26 ± 0.05 V from that of the stack with no layer, for an unknown cause. So the zero of these shifts is unsure by about that much, and those from the blank were mostly more negative than the measured ones. This layer's mean shift is negative from the blank and positive from the stack with no layer, so the calculation doesn't show which way it moves a threshold.", "threshold_shift_of_all_cells_V": {"mean": -0.031, "standard_error": 0.067, "cells": 126, "mean_from_the_stack_with_no_layer": 0.234}, "r2SCAN": {"vacuum_step_hafnia_less_silica_eV": -1.508, "slab_gap_eV": 3.38, "highest_filled_state_shares": {"O": 0.95, "Si": 0.03, "Hf": 0.0, "Ge": 0.01, "In": 0.01}, "lowest_empty_state_shares": {"O": 0.56, "Si": 0.04, "Hf": 0.03, "Ge": 0.11, "In": 0.26}, "threshold_shift_V": 0.592, "largest_force_left_eV_per_angstrom": 0.103, "dopants": {"Ge": {"effective_coordination_number": 3.97, "oxygen_bond_angstrom": 1.765, "share_of_its_oxygens_on_Si": 0.36, "share_of_its_oxygens_on_Hf": 0.29}, "In": {"effective_coordination_number": 4.64, "oxygen_bond_angstrom": 2.124, "share_of_its_oxygens_on_Si": 0.56, "share_of_its_oxygens_on_Hf": 0.33}}, "Si_O_Si_bridges": 42, "oxygens_on_one_Si": 12, "O_O_bonds": 0}, "structure_from_the_learned_potentials": {"cell_angstrom": [10.5, 10.5, 30.0], "elements": "O O O O O O O O O O Si O O Si O Si O Si Si Si O O Si O Si Si O O O O O O O O O Si Si Si Si O O O O Si Si Si Si O O O O O O Si O Si Si Si O Si Si O O O Si O O O O O O O O O Hf O O Hf O O O O Hf Hf O Hf Hf O O O O O O O Hf Hf Hf O O O Hf O O O O Hf O O O O O Hf Hf O O O O Hf O O O Hf Hf O O Hf Hf O O O Hf O Hf O O Hf Hf O Hf O Hf O O O O O O O Ge O O O Ge Ge O O In O In O In O Ge O O In", "tags": "1111110101100110011011001100011111101000000011001010110101000101010000002122121222221111211211111221122111122212122222112121221122222111112122111111111111111111111111", "positions_angstrom": [[1.561, 3.688, 13.02], [5.181, 6.843, 11.418], [9.652, 10.127, 11.422], [1.495, 0.318, 10.117], [10.14, 4.411, 11.265], [7.38, 3.507, 15.18], [4.453, 9.65, 7.195], [6.432, 1.867, 17.089], [8.537, 1.467, 6.746], [9.02, 6.659, 11.415], [3.873, 5.999, 12.014], [7.376, 3.233, 5.433], [0.946, 4.693, 7.435], [3.091, 3.18, 12.774], [5.681, 0.135, 11.004], [6.876, 3.673, 9.356], [5.668, 2.308, 6.958], [6.717, 8.731, 13.827], [1.616, 1.88, 10.537], [7.638, 4.477, 6.474], [7.608, 4.637, 10.418], [6.973, 2.121, 9.826], [7.037, 1.801, 6.218], [3.736, 7.984, 9.254], [0.426, 0.238, 15.616], [10.434, 10.279, 9.977], [4.227, 7.091, 6.847], [0.634, 2.072, 7.026], [2.06, 8.692, 7.328], [9.816, 8.3, 13.291], [3.992, 4.537, 12.678], [3.34, 5.766, 10.454], [7.783, 9.953, 13.499], [0.371, 2.005, 11.539], [9.452, 3.024, 13.488], [10.15, 5.696, 7.458], [8.889, 6.966, 13.003], [1.544, 3.213, 7.764], [5.978, 0.838, 9.605], [6.539, 0.26, 5.841], [0.088, 8.867, 9.16], [5.784, 6.479, 8.823], [7.687, 3.846, 7.972], [4.573, 2.698, 8.084], [5.113, 7.63, 16.078], [4.57, 6.75, 9.886], [0.469, 8.68, 7.578], [9.09, 5.178, 6.333], [2.714, 9.84, 13.025], [5.279, 3.87, 8.998], [5.242, 9.169, 13.279], [10.352, 9.984, 6.803], [3.002, 2.246, 11.344], [9.376, 9.823, 13.006], [9.738, 0.863, 8.933], [0.059, 3.336, 12.416], [5.798, 6.813, 7.216], [9.089, 5.35, 10.479], [4.536, 1.378, 9.04], [9.944, 0.983, 7.332], [3.575, 8.362, 7.665], [4.584, 5.351, 18.999], [6.461, 5.6, 6.387], [1.635, 2.644, 18.193], [6.073, 9.755, 7.058], [2.069, 4.342, 15.669], [9.519, 5.755, 8.952], [6.605, 8.215, 6.906], [3.15, 3.108, 7.423], [6.627, 10.364, 8.473], [1.504, 2.949, 9.352], [10.481, 7.232, 7.061], [4.644, 1.34, 22.75], [9.921, 7.947, 20.654], [1.142, 8.061, 24.139], [1.139, 9.315, 22.556], [6.832, 5.098, 17.092], [6.39, 5.477, 23.039], [6.392, 10.447, 20.891], [1.144, 6.59, 22.752], [6.39, 4.102, 24.509], [8.138, 9.317, 22.556], [9.891, 5.478, 23.039], [4.643, 2.81, 24.141], [8.035, 10.37, 18.896], [1.146, 3.846, 20.478], [9.701, 1.038, 18.967], [9.933, 5.149, 20.952], [8.141, 6.593, 22.749], [9.925, 6.426, 17.072], [4.581, 10.48, 18.906], [1.144, 4.064, 22.559], [1.113, 7.784, 18.764], [6.177, 7.905, 20.331], [2.813, 6.373, 19.218], [1.116, 9.164, 20.37], [2.948, 1.279, 19.223], [2.893, 1.662, 24.567], [2.891, 4.103, 24.518], [1.151, 0.122, 18.928], [8.22, 3.735, 20.443], [9.887, 1.664, 24.566], [2.893, 6.914, 24.567], [6.414, 2.683, 20.629], [8.177, 2.384, 18.891], [6.533, 6.318, 18.932], [2.785, 6.382, 17.118], [6.391, 9.354, 24.514], [8.142, 1.345, 22.741], [4.642, 6.592, 22.748], [2.857, 10.491, 20.9], [9.889, 0.227, 23.04], [4.689, 3.877, 20.443], [6.39, 6.911, 24.566], [9.891, 6.913, 24.565], [4.647, 9.316, 22.554], [4.638, 4.065, 22.558], [2.891, 0.228, 23.039], [5.357, 7.538, 17.656], [10.108, 2.588, 20.342], [1.14, 1.34, 22.756], [4.688, 9.227, 20.473], [4.643, 8.061, 24.139], [9.84, 10.438, 20.775], [2.892, 9.354, 24.508], [8.141, 2.811, 24.135], [6.366, 1.325, 19.061], [8.162, 7.606, 18.878], [8.141, 4.069, 22.553], [6.396, 1.66, 24.564], [8.14, 8.062, 24.14], [9.89, 4.105, 24.51], [6.394, 0.225, 23.038], [10.01, 3.481, 16.39], [4.599, 2.491, 18.948], [9.864, 6.464, 19.227], [8.063, 9.005, 20.381], [1.089, 9.318, 15.799], [1.141, 2.813, 24.143], [2.805, 2.672, 20.663], [2.892, 5.475, 23.044], [9.886, 9.355, 24.512], [2.896, 5.212, 20.928], [8.301, 5.128, 19.051], [7.328, 7.413, 13.166], [3.918, 2.132, 13.653], [4.479, 3.664, 16.449], [3.144, 6.979, 13.103], [3.589, 5.114, 16.121], [4.805, 6.144, 15.368], [3.784, 8.467, 15.511], [3.039, 8.001, 20.359], [6.225, 3.499, 16.526], [3.582, 8.563, 13.75], [6.417, 5.197, 20.813], [6.436, 8.329, 15.39], [8.718, 5.177, 15.907], [9.289, 5.871, 14.08], [1.064, 7.54, 16.644], [9.725, 0.701, 16.675], [8.867, 2.088, 15.185], [1.446, 1.515, 15.63], [1.22, 3.047, 16.516], [1.13, 5.234, 19.036], [10.102, 0.298, 14.141], [4.266, 0.558, 12.361]]}, "structure_after_r2SCAN": {"cell_angstrom": [10.5, 10.5, 30.0], "elements": "O O O O O O O O O O Si O O Si O Si O Si Si Si O O Si O Si Si O O O O O O O O O Si Si Si Si O O O O Si Si Si Si O O O O O O Si O Si Si Si O Si Si O O O Si O O O O O O O O O Hf O O Hf O O O O Hf Hf O Hf Hf O O O O O O O Hf Hf Hf O O O Hf O O O O Hf O O O O O Hf Hf O O O O Hf O O O Hf Hf O O Hf Hf O O O Hf O Hf O O Hf Hf O Hf O Hf O O O O O O O Ge O O O Ge Ge O O In O In O In O Ge O O In", "tags": "1111110101100110011011001100011111101000000011001010110101000101010000002122121222221111211211111221122111122212122222112121221122222111112122111111111111111111111111", "positions_angstrom": [[1.816, 3.942, 12.684], [5.234, 6.912, 11.408], [9.597, 10.227, 11.335], [1.497, 0.333, 10.127], [10.091, 4.426, 11.28], [7.781, 3.64, 14.787], [4.453, 9.65, 7.195], [7.194, 1.914, 16.628], [8.537, 1.467, 6.746], [8.953, 6.726, 11.309], [3.994, 5.985, 12.012], [7.376, 3.233, 5.433], [0.946, 4.693, 7.435], [3.273, 3.228, 12.652], [5.732, 0.092, 10.989], [6.876, 3.673, 9.356], [5.668, 2.308, 6.958], [6.832, 8.715, 13.89], [1.666, 1.892, 10.543], [7.638, 4.477, 6.474], [7.589, 4.644, 10.418], [6.97, 2.121, 9.826], [7.037, 1.801, 6.218], [3.736, 7.984, 9.254], [0.722, 0.16, 15.282], [10.446, 10.291, 9.945], [4.227, 7.091, 6.847], [0.634, 2.072, 7.026], [2.06, 8.692, 7.328], [9.917, 8.38, 13.1], [4.282, 4.526, 12.637], [3.418, 5.754, 10.476], [7.842, 9.952, 13.488], [0.486, 2.072, 11.61], [10.028, 3.159, 13.775], [10.15, 5.696, 7.458], [9.04, 7.02, 12.894], [1.544, 3.213, 7.764], [5.978, 0.838, 9.605], [6.539, 0.26, 5.841], [0.088, 8.867, 9.16], [5.784, 6.479, 8.823], [7.687, 3.846, 7.972], [4.573, 2.698, 8.084], [5.235, 7.571, 16.039], [4.598, 6.78, 9.89], [0.469, 8.68, 7.578], [9.09, 5.178, 6.333], [2.835, 9.78, 12.953], [5.279, 3.87, 8.998], [5.357, 9.081, 13.282], [10.352, 9.984, 6.803], [3.112, 2.224, 11.27], [9.4, 9.876, 12.903], [9.738, 0.863, 8.933], [0.259, 3.471, 12.416], [5.798, 6.813, 7.216], [9.064, 5.362, 10.465], [4.536, 1.378, 9.04], [9.944, 0.983, 7.332], [3.575, 8.362, 7.665], [5.203, 5.118, 18.63], [6.461, 5.6, 6.387], [2.254, 2.52, 17.802], [6.073, 9.755, 7.058], [2.524, 4.091, 15.206], [9.519, 5.755, 8.952], [6.605, 8.215, 6.906], [3.15, 3.108, 7.423], [6.627, 10.364, 8.473], [1.504, 2.949, 9.352], [10.481, 7.232, 7.061], [5.256, 1.184, 22.343], [10.533, 7.808, 20.211], [1.754, 7.906, 23.732], [1.751, 9.159, 22.149], [7.303, 5.136, 16.789], [7.002, 5.321, 22.632], [6.964, 10.322, 20.471], [1.756, 6.434, 22.345], [7.002, 3.946, 24.102], [8.75, 9.161, 22.15], [10.503, 5.323, 22.632], [5.255, 2.654, 23.734], [8.629, 10.208, 18.529], [1.776, 3.735, 20.07], [10.316, 0.893, 18.644], [10.532, 5.002, 20.548], [8.753, 6.437, 22.342], [10.524, 6.33, 16.696], [5.19, 10.331, 18.464], [1.757, 3.908, 22.152], [1.765, 7.696, 18.35], [6.79, 7.764, 20.002], [3.499, 6.27, 18.805], [1.742, 9.013, 19.97], [3.563, 1.131, 18.792], [3.505, 1.506, 24.16], [3.503, 3.947, 24.111], [1.762, -0.009, 18.544], [8.855, 3.585, 20.06], [10.499, 1.508, 24.16], [3.505, 6.758, 24.16], [7.013, 2.537, 20.248], [8.774, 2.204, 18.566], [7.111, 6.139, 18.663], [3.171, 6.076, 16.751], [7.003, 9.198, 24.108], [8.754, 1.189, 22.334], [5.254, 6.436, 22.341], [3.495, 10.359, 20.477], [10.501, 0.072, 22.633], [5.268, 3.678, 20.051], [7.002, 6.755, 24.159], [10.503, 6.757, 24.158], [5.26, 9.16, 22.147], [5.251, 3.909, 22.151], [3.503, 0.072, 22.632], [5.343, 7.438, 17.65], [10.736, 2.466, 19.96], [1.752, 1.184, 22.349], [5.273, 9.064, 20.03], [5.255, 7.905, 23.732], [10.45, 10.288, 20.408], [3.504, 9.198, 24.101], [8.753, 2.656, 23.728], [6.984, 1.178, 18.708], [8.711, 7.443, 18.493], [8.754, 3.913, 22.146], [7.008, 1.504, 24.157], [8.753, 7.906, 23.733], [10.502, 3.949, 24.104], [7.006, 0.069, 22.632], [10.449, 3.355, 16.381], [5.243, 2.327, 18.507], [10.466, 6.315, 18.801], [8.663, 8.845, 19.988], [1.278, 9.192, 15.311], [1.753, 2.657, 23.737], [3.43, 2.524, 20.234], [3.504, 5.319, 22.637], [10.498, 9.199, 24.105], [3.519, 5.071, 20.521], [8.894, 4.967, 18.661], [7.511, 7.37, 13.352], [4.034, 2.152, 13.563], [4.968, 3.556, 16.061], [3.226, 6.903, 13.133], [3.996, 4.938, 15.687], [5.18, 6.158, 15.152], [3.829, 8.339, 15.482], [3.615, 7.852, 20.042], [6.701, 3.575, 16.166], [3.696, 8.511, 13.692], [7.037, 5.047, 20.438], [6.498, 8.449, 15.474], [9.329, 5.046, 15.556], [9.718, 5.911, 13.783], [1.66, 7.491, 16.259], [10.183, 0.599, 16.489], [9.046, 2.011, 15.25], [1.796, 1.383, 15.262], [1.644, 2.9, 16.18], [1.754, 5.151, 18.685], [10.18, 0.355, 13.971], [4.33, 0.551, 12.322]]}, "run_times": ["melt and quench of 2 cells with the learned potential PET-MAD, 64 runs (166 atoms): 2,093 to 8,731 s each on 4 vCPUs (AMD EPYC, Intel Xeon).", "r²SCAN relaxation, 128 runs (166 atoms): 123 to 1,197 s each on 16 vCPUs (AMD EPYC, Intel Xeon).", "HSE06 single point, 4 runs (166 atoms): 577 to 977 s each on 16 vCPUs (AMD EPYC, Intel Xeon)."]}